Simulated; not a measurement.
{"formula": "SiO2", "space_group": "P3_221", "property": "effective masses", "method": {"name": "r²SCAN without spin–orbit coupling or phonons, as the bare bands' conductivity masses, averaged over each edge's carriers at 300 K", "program": "The DFT code and BoltzTraP2 26.3.1"}, "notes": ["A carrier's mass is the harmonic mean over directions.", "The distance to the next band is the least at one k-point, among the states within 0.1 eV of the edge.", "The remaining notes are on the crystal's structure and ground state.", "The gap in r²SCAN is typically 20 to 30% too narrow, by our tests."], "caution": "Some of these results are doubtful; see the notes after them.", "structure": {"cell": {"a": 4.922, "c": 5.417}, "sites": [["Si", "3a", 0.4692, 0, "2/3"], ["O", "6c", 0.1446, 0.7313, 0.5485]], "relaxed_in": "r²SCAN", "starting_structure": "a measured one from the Crystallography Open Database"}, "values": {"electron_mass_mₑ": 0.5, "electron_masses_by_direction_mₑ": {"in the ab plane": 0.51, "along c": 0.5}, "electron_density_of_states_mass_mₑ": 0.5, "effective_density_of_conduction_states_at_300_K_per_cm3": 8.8e+18, "conduction_bottom_at": "Γ", "distance_to_the_next_conduction_band_eV": 3.34, "hole_mass_mₑ": 4.8, "hole_masses_by_direction_mₑ": {"in the ab plane": 9.6, "along c": 2.4}, "hole_density_of_states_mass_mₑ": 12, "effective_density_of_valence_states_at_300_K_per_cm3": 1e+21, "valence_top_at": "K", "distance_to_the_next_valence_band_eV": 0.05}, "measured": ["Measured on SiO2 (amorphous): electron mass 0.5 m_e (film, tunnelling effective mass, thermally grown thin oxide, Fowler-Nordheim tunnelling)."], "ground_state": {"method": "r²SCAN", "program": "dft", "energy_above_hull_meV_per_atom": 0, "magnetic_order": "none"}, "notes_on_the_results": {"on_the_method": {"known_error": "We have no test on bands as narrow as its holes', whose masses depend strongly on the functional, and whose real carriers often hop as small polarons, while in our tests the electrons' masses of 12 semiconductors were 8% off HSE06's."}}, "run_times": {"this_property": ["r²SCAN single point with band energies, 2 runs (9 atoms, 5×5×5 k-mesh): 10 s (bands at 62 k-points) and 36 s (bands at 194 k-points) on 4 vCPUs (Intel Xeon).", "r²SCAN single point with band energies, 3 runs (9 atoms, 5×5×5 k-mesh): from 8 s (bands at 320 k-points) to 9 s (bands at 294 k-points) on 16 vCPUs (AMD EPYC), summing to 25 s.", "BoltzTraP2, band interpolation and Boltzmann transport (9 atoms, 4 bands, 510 irreducible k-points): 7 s on 4 vCPUs (Intel Xeon).", "Together these used 10 vCPU-minutes."]}}